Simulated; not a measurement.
{"formula": "Ag2CdSiTeSe3", "space_group": "Cm", "property": "point defect", "of": {"defect": "Si vacancy"}, "method": {"name": "HSE06 supercell at one k-point, with the atoms held where r²SCAN+rVV10 left them after a search in PBEsol, and corrected for its size", "program": "VASP 6.6.1, with our DFT code for the band gap and the permittivities, and pydefect 0.10.1 for the correction"}, "notes": ["Charges from +2 to −4 were calculated, in a supercell of 48 atoms whose images lie 11.1 Å apart. There, at one mean-value k-point, away from Γ, VASP relaxed 45 defect structures with PBEsol, and then, with r²SCAN+rVV10, the best at each charge that the defect held. A relaxation stops, often at its first step in the second functional, once it is predicted to gain under 4 meV more in the first or 8 meV in the second, and that gain is counted. One that runs out of steps may have up to 50 meV left. The size correction (after Kumagai and Oba) uses a static permittivity of 9.7 to 11.2 by axis.", "VASP then ran HSE06 on six of the defect's structures and on the perfect cell, with the atoms held. Those are the states that were stable in r²SCAN or might become so, and the hybrid hasn't tested any other charge. The valence-band top is the perfect cell's highest level, moved by r²SCAN's step from its k-point to the true top, and the gap of 1.2 eV is HSE06's by our DFT code. These values leave out spin–orbit coupling, which hardly changes the ground state's gap.", "The remaining notes are on the crystal's structure and ground state.", "r²SCAN+rVV10 puts Cu's and Ag's filled d levels too high, so such a compound's gap is typically 0.6 to 1.1 eV too narrow, and can close."], "caution": "Some of these results are doubtful; see the notes after them.", "values": {"host_band_gap_eV": 1.21, "stable_charges": [2, 0, -2], "further_charges_may_be_stable": true, "transition_levels": [{"charges": "+2/0", "above_valence_band_eV": 0.49, "below_conduction_band_eV": 0.72}, {"charges": "0/-2", "above_valence_band_eV": 1.08, "below_conduction_band_eV": 0.13}]}, "structure": {"cell": {"a": 8.453, "b": 8.272, "c": 7.328, "beta": 124.04}, "sites": [["Ag", "4b", 0, 0.2284, 0], ["Cd", "2a", 0.4725, 0, 0.4823], ["Si", "2a", 0.965, 0, 0.4795], ["Te", "2a", 0.3234, 0, 0.7419], ["Se", "2a", 0.8543, 0, 0.7006], ["Se", "4b", 0.3675, 0.2787, 0.2518]], "relaxed_in": "r²SCAN+rVV10", "starting_structure": "a calculated one from the Open Quantum Materials Database"}, "ground_state": {"method": "r²SCAN+rVV10", "program": "our DFT code", "energy_above_hull_meV_per_atom": 62, "magnetic_order": "none"}, "notes_on_the_results": {"notes": ["As the Fermi level rises through the gap, the defect's charge goes from +2 to 0, then −2. (+2/0) lies 0.49 eV above the valence-band top and 0.72 eV below the conduction-band bottom. It takes more than one electron at once, but there the charge +1 lies 0.03 eV higher, so near that a negative U isn't shown. (0/−2) lies 1.08 eV above the valence-band top and 0.13 eV below the conduction-band bottom. It takes more than one electron at once (negative U), and there the charge −1 lies 0.32 eV higher.", "Counting from the valence-band top, the study from r²SCAN+rVV10's energies, in the same gap, has (+2/0) at 0.27 eV; (0/−1) at 0.85 eV; (−1/−2) at 0.90 eV.", "At a charge of −2, with two unpaired electrons and 54% of the atoms' spin on one Te and three Se, its 3 nearest Se (at first 2.29 Å away) move by up to 0.3 Å inwards, and its nearest Te (at first 2.52 Å away) moves about 0.5 Å inwards. At a charge of 0, one Te atom nearby moves 2.3 Å, into the empty site, and then has 3 Se at 2.58 to 2.65 Å. At a charge of +2, one Te atom nearby moves 2.4 Å, into the empty site, and then has 3 Se at 2.54 to 2.57 Å.", "At a charge of +2 at least one starting structure didn't settle, or rearranged the whole cell, and is left out. At a charge of −2 or above, the vacancy's holes can bond the anions around it in many ways. So further starting structures brought those anions together, or moved one towards the empty site. The most promising new structures, if any, were also relaxed in r²SCAN+rVV10, and count where it finds them clearly lower. A still lower one isn't ruled out. That near the conduction-band bottom, and at so high a charge, (0/−2) may not lie in the gap at all, given the error of the correction for the cell's size.", "Each charge's spin was chosen at a k-point that splits degenerate levels, and in PBEsol unless another came close there, so a higher one may be the true one. At a charge of 0 and +2 it has in effect become Te on Si's site beside a vacancy of Te. No barrier to that change was calculated, so a plain vacancy may persist, with other levels. Only the nearest neighbours are listed, so longer bonds may be left out.", "In r²SCAN another spin lay about as low at a charge of −1 and −2. The hybrid wasn't run with that spin, so such a charge may be more stable than it seems here."], "on_the_method": {"known_error": "This sort of defect wasn't checked systematically, but donors' levels deeper than 0.1 eV were 0.3 eV from measured ones on average, and anion vacancies' 0.5 eV."}}, "run_times": {"this_property": ["Our DFT code, r²SCAN single point, 2 runs (8 atoms): 11 s (45 k-points) and 22 s (180 k-points) on 4 vCPUs (AMD EPYC).", "Our DFT code, r²SCAN single point with band energies (8 atoms, 120 k-points, bands at 195 k-points): 22 s on 16 vCPUs (AMD EPYC).", "Our DFT code, r²SCAN single point with band energies, 2 runs (8 atoms, 120 k-points, bands at 15 k-points): 28 to 32 s each on 4 vCPUs (Intel Xeon).", "Our DFT code, HSE06 single point with band energies (8 atoms, 75 k-points, bands at 1 k-point): 80 s on 16 vCPUs (AMD EPYC).", "Our DFT code, r²SCAN single point with band energies (8 atoms, 100 k-points, bands at 4 k-points): 17 s on 4 vCPUs (AMD EPYC).", "Our DFT code, r²SCAN DFPT Γ-point phonons, permittivity and Born charges with their ground state (8 atoms, 180 k-points, further k-points of its own for the field's response): 2.6 min on 16 vCPUs (AMD EPYC).", "pydefect, finite-size charge corrections, 49 runs: 2 to 4 s each on 4 vCPUs (AMD EPYC), summing to 2.3 min.", "Its runs, timed or not, include those on the perfect crystal, and the semilocal search for the defect's structures."]}}